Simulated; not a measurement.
{"title": "First ligand exchange, on β-Si₃N₄(0001) with 6.0 NH₂ and 6.0 NH per nm²: SiH(NMe₂)₃ binds at N–H and loses NMe₂ as HNMe₂", "sort": "first ligand exchange", "process": "Steps of this sort occur in a precursor's half-cycle of atomic layer deposition. These molecules and this surface are one of many combinations that were calculated for comparison, and need not be a working process.", "equation": "N–H* + SiH(NMe₂)₃ → N–SiH(NMe₂)₂* + HNMe₂", "notation": "A star marks what is bound to the surface. NMe₂ is dimethylamido.", "surface": "β-Si₃N₄(0001) with 6.0 NH₂ and 6.0 NH per nm²", "molecules": ["SiH(NMe₂)₃, tris(dimethylamino)silane (3DMAS)", "HNMe₂, dimethylamine"], "series": [{"series": "on several surfaces: SiH(NMe₂)₃ binds at X–H and loses NMe₂ as HNMe₂", "what_changes": "the surface", "here": "β-Si₃N₄(0001) with 6.0 NH₂ and 6.0 NH per nm²"}, {"series": "on β-Si₃N₄(0001) with 6.0 NH₂ and 6.0 NH per nm²: SiHL₃ binds at N–H and loses L as HL", "what_changes": "the ligand L", "here": "NMe₂"}, {"series": "on β-Si₃N₄(0001) with 6.0 NH₂ and 6.0 NH per nm²: a precursor of Si binds at N–H and loses NMe₂ as HNMe₂", "what_changes": "the rest of the precursor", "here": "SiH(NMe₂)₃"}, {"series": "on β-Si₃N₄(0001) with 6.0 NH₂ and 6.0 NH per nm²: SiH(NMe₂)₃ binds at N–H and loses L as HL", "what_changes": "which ligand L reacts", "here": "NMe₂"}, {"series": "on β-Si₃N₄(0001) with 6.0 NH₂ and 6.0 NH per nm²: SiH(NMe₂)₃ loses one NMe₂ after another, the first as it arrives from the gas", "what_changes": "the number of ligands already lost", "here": 0}], "method": {"slab": "The slab was cut from the bulk crystal, with five atomic planes. Its lowest layers are held at the bulk's places, and their cut bonds are capped with H. Its top was annealed with the learned potential PET-MAD-S 1.6, and r²SCAN+rVV10 then chose among several forms. The cell has r²SCAN+rVV10's own lattice constants. The crystal's own narrow channels run straight through the slab, to its held back. For this record DFT relaxed all but the 60 held atoms of the slab's 159 (Si₄₅N₆₉H₄₅), in a periodic cell of 13.16 by 13.16 Å at 120° (1.50 nm²) that is 27.5 Å high.", "dft": "Plane-wave PAW DFT in our DFT code, with a cutoff of 510 eV (around which the plane waves fade out), the Γ point alone, Gaussian smearing of 0.01 eV and a dipole correction. Each gas is one molecule in a box, at the same cutoff. Structures were converged on r²SCAN+rVV10's own forces, to 0.03 eV/Å unless a doubt says otherwise, by our optimiser, in which a learned potential only chooses the next point. Each energy is then a single point with a search for lower electronic states, magnetic ones included. The values in HSE06-D3(BJ), rev-vdW-DF2, RPBE and ωB97M-V are such single points on r²SCAN+rVV10's structures, and not those methods' own minima or saddles. RPBE has no dispersion term, so can put a state that dispersion binds, as it does a large adsorbed molecule, far too high.", "search": "Paths were searched with the potential PET-MAD (PET-MAD-S 1.6, learned from r²SCAN without spin), with D3(BJ) added. From 8 choices of reacting atoms it relaxed 224 poses with the bonds half made, tried to climb from 32 of them to saddles, and drove the bonds from 20 other starts, and found 39 paths, repeats included. The choices were of these sorts: at an NH₂ bonded to one Si, with that group's own hydrogen; at an NH bonded to two Si, with that group's own hydrogen; at an NH₂ bonded to one Si, whose proton is passed on by an NH bonded to two Si; at an NH bonded to two Si, whose proton is passed on by an NH₂ bonded to one Si. A second learned potential made 189 further searches for saddles and relaxed 200 poses of the adsorbed gas. 7 of the lowest paths were then tried in DFT. The record gives one that runs downhill from the gas if there is one, and otherwise the lowest, preferring those without side reactions. Each saddle has a negative curvature in DFT, and was followed down on both sides. A lower path, or another reaction altogether, may exist. Any barrier between the gas and the path's start wasn't searched for in DFT.", "clusters": "A value “on a cluster” is the slab's in ωB97M-V, plus the named method's less ωB97M-V's on C6H24N4Si2, which is cut from each structure around the reacting atoms, with H on its 3 cut bonds. A gas is its own cluster. Those runs are our DFT code's, all-electron and scalar-relativistic, with the functionals in x2c-TZVPPall with added diffuse functions, and with no counterpoise correction. CCSD(T) is on restricted Hartree–Fock orbitals, with a frozen core and frozen natural orbitals, in x2c-TZVPPall, and MP2 adds the step to x2c-QZVPPall with diffuse functions, without extrapolating. Whatever the cluster leaves out, such as most of a molecule's binding by dispersion, stays the hybrid's. As a test of the cut, the change from r²SCAN+rVV10 to ωB97M-V in the barrier differs by 0.04 eV between cluster and slab, or 2% of that value.", "zero_point_terms": "They are harmonic, from the vibrations of 17 atoms at and around the reacting bonds, with all the others held. Each is for r²SCAN+rVV10's own states, and needn't suit a method whose value is between others. None is given for a value whose free molecule isn't wholly among those atoms.", "warnings": "The optimiser's points go through the program's interface for dynamics, which can warn of a trajectory's energy whenever the search jumps to an unrelated structure. A real change of electronic state at a given structure shows against its single point, and is then listed as a doubt."}, "known_errors": ["This sort of step missed our check against measurements. Against 4 measured apparent activation energies, of silanes with silica's OH and of water with Al–CH₃, with zero-point terms added, r²SCAN+rVV10 was off by 0.27 eV on average (31% of their mean size), and too low in 2. On the same structures the error was 0.26 eV (30%) in HSE06-D3(BJ), 0.28 eV (33%) in rev-vdW-DF2, 0.48 eV (56%) in RPBE. Of 5 differences over 0.3 eV between those cases, r²SCAN+rVV10 had the right sign in 3, and was off by 0.45 eV (55%) on average. One reference was measured in supercritical CO₂, and one is our slope through two measured rates. No barrier of a metal precursor, or on a nitride, was checked. As a rough test of energies, one molecule's ligand exchanges in r²SCAN+rVV10 released this share of a whole cycle's measured heat, which includes the film's condensation: 72% for Al₂O₃.", "In 97 random steps of this kind, searched with one potential, a second search with twice the tries found a path more than 0.1 eV lower, or one with no barrier, in 16, where barriers averaged 0.9 eV. Three slower ones hadn't ended, and neither search can find a mechanism that wasn't among its routes.", "On our structures, mostly of non-metals, VASP's single points repeated 133 of r²SCAN+rVV10's barriers to 0.008 eV on average (1% of their mean size), and 159 reaction energies to 0.012 eV (1%). A finer k-mesh moved such values by under 0.01 eV on average (under 1%), and by 0.17 eV at most.", "Energies are electronic ones, extrapolated to no smearing, with no zero-point, thermal or entropy terms and no spin–orbit coupling. They hold for this slab and coverage, and the slab's size wasn't varied for this case."], "reacting_bonds": {"site_and_mechanism": "at an NH₂ bonded to one Si, with that group's own hydrogen", "bonds_to_form": ["H137–N163", "Si160–N134"], "bonds_to_break": ["N134–H137"], "bonds_free_to_break_or_stay": ["Si160–N163"]}, "outcome": "One saddle was found on the path.", "values": [{"quantity": "barrier", "definition": "The energy of the saddle less that of the adsorbed complex. The path itself starts 0.13 eV above the latter, and no barrier between those two was calculated. In RPBE, another of the path's saddles or minima gives a larger value, which is the one given.", "eV": {"r²SCAN+rVV10": 1.55, "CCSD(T) on a cluster": 1.66, "HSE06-D3(BJ)": 1.51, "rev-vdW-DF2": 1.49, "RPBE": 2.13, "ωB97M-V": 1.66}, "agreement": "The slab's 4 methods with dispersion span 0.17 eV, or 11% of r²SCAN+rVV10's value.", "zero_point_term_to_add_eV": {"r²SCAN+rVV10": -0.08}}, {"quantity": "saddle's energy from the gas", "definition": "The energy of the saddle less that of the reactants apart. It's negative where the saddle lies below the gas's level.", "eV": {"r²SCAN+rVV10": 0.84, "CCSD(T) on a cluster": 0.9, "HSE06-D3(BJ)": 0.8, "rev-vdW-DF2": 0.91, "RPBE": 2.44, "ωB97M-V": 0.91}, "agreement": "The slab's 4 methods with dispersion agree on the sign, and span 0.11 eV, or 13% of r²SCAN+rVV10's value. RPBE, without dispersion, has the same sign as r²SCAN+rVV10."}, {"quantity": "reverse barrier", "definition": "The energy of the saddle less that of the path's end.", "eV": {"r²SCAN+rVV10": 1.7, "CCSD(T) on a cluster": 1.86, "HSE06-D3(BJ)": 1.78, "rev-vdW-DF2": 1.65, "RPBE": 2.08, "ωB97M-V": 1.85}, "agreement": "The slab's 4 methods with dispersion span 0.20 eV, or 12% of r²SCAN+rVV10's value.", "zero_point_term_to_add_eV": {"r²SCAN+rVV10": -0.09}}, {"quantity": "largest rise", "definition": "Each method's own largest rise from one state to a later one, between the reactants and the products, among the states that it calculated. In r²SCAN+rVV10 it's from the adsorbed complex to the saddle.", "eV": {"r²SCAN+rVV10": 1.55, "CCSD(T) on a cluster": 1.66, "HSE06-D3(BJ)": 1.51, "rev-vdW-DF2": 1.49, "RPBE": 2.44, "ωB97M-V": 1.66}, "agreement": "The slab's 4 methods with dispersion span 0.17 eV, or 11% of r²SCAN+rVV10's value.", "zero_point_term_to_add_eV": {"r²SCAN+rVV10": -0.08}}, {"quantity": "adsorption energy", "definition": "The energy of the adsorbed complex less that of the reactants apart. It's negative where the gas binds, before it reacts. Places near the reacting sites were searched, and DFT also began from the lowest pose of a separate search over the whole face.", "eV": {"r²SCAN+rVV10": -0.71, "CCSD(T) on a cluster": -0.76, "HSE06-D3(BJ)": -0.71, "rev-vdW-DF2": -0.58, "RPBE": 0.62, "ωB97M-V": -0.75}, "agreement": "The slab's 4 methods with dispersion agree on the sign, and span 0.17 eV, or 24% of r²SCAN+rVV10's value. RPBE, without dispersion, has the opposite sign to r²SCAN+rVV10."}, {"quantity": "reaction energy", "definition": "The energy of the products apart less that of the reactants apart. It's negative where the step releases energy. The surface after was relaxed from this path's end, and may not be in its lowest form.", "eV": {"r²SCAN+rVV10": -0.49, "CCSD(T) on a cluster": -0.57, "HSE06-D3(BJ)": -0.61, "rev-vdW-DF2": -0.4, "RPBE": 0.23, "ωB97M-V": -0.55}, "agreement": "The slab's 4 methods with dispersion agree on the sign, and span 0.21 eV, or 43% of r²SCAN+rVV10's value. RPBE, without dispersion, has the opposite sign to r²SCAN+rVV10."}, {"quantity": "reaction energy before anything leaves", "definition": "The energy of the path's end less that of the reactants apart.", "eV": {"r²SCAN+rVV10": -0.86, "CCSD(T) on a cluster": -0.96, "HSE06-D3(BJ)": -0.98, "rev-vdW-DF2": -0.74, "RPBE": 0.36, "ωB97M-V": -0.94}, "agreement": "The slab's 4 methods with dispersion agree on the sign, and span 0.24 eV, or 28% of r²SCAN+rVV10's value. RPBE, without dispersion, has the opposite sign to r²SCAN+rVV10."}, {"quantity": "desorption energy of what leaves", "definition": "The energy of the products apart less that of the path's end. It includes the surface's relaxation afterwards, and no barrier to it was searched for.", "eV": {"r²SCAN+rVV10": 0.37, "CCSD(T) on a cluster": 0.39, "HSE06-D3(BJ)": 0.37, "rev-vdW-DF2": 0.34, "RPBE": -0.14, "ωB97M-V": 0.39}, "agreement": "The slab's 4 methods with dispersion agree on the sign, and span 0.05 eV, or 14% of r²SCAN+rVV10's value. RPBE, without dispersion, has the opposite sign to r²SCAN+rVV10.", "zero_point_term_to_add_eV": {"r²SCAN+rVV10": -0.03}}], "rate_constants": {"about": "log₁₀ of rates in s⁻¹ over one saddle at one site, by harmonic transition-state theory. Each takes its method's energies, and r²SCAN+rVV10's quantum vibrations of the atoms that the zero-point terms cover, with those under 50 cm⁻¹ raised to that. The spread is that of the methods with dispersion. It isn't the whole error, since tunnelling, other paths, anharmonic motion and the other atoms' entropy are left out. None is given where a barrier is too low for the theory, or from a molecule that the method binds by under 3kT. They haven't been checked against measurements, and aren't rates of growth or etching.", "tables": [{"of": "From the adsorbed complex over the saddle. The molecule can desorb instead, so this doesn't rank gases by how readily they react. In RPBE another saddle or minimum gives a larger rise, so there the step is probably slower.", "rates": [{"celsius": 100, "log10_per_second": {"r²SCAN+rVV10": -7.4, "CCSD(T) on a cluster": -8.9, "HSE06-D3(BJ)": -6.8, "rev-vdW-DF2": -6.6, "RPBE": null, "ωB97M-V": -9.0}, "spread_in_decades": 2.4}, {"celsius": 200, "log10_per_second": {"r²SCAN+rVV10": -3.2, "CCSD(T) on a cluster": -4.4, "HSE06-D3(BJ)": -2.7, "rev-vdW-DF2": -2.6, "RPBE": null, "ωB97M-V": -4.4}, "spread_in_decades": 1.8}, {"celsius": 300, "log10_per_second": {"r²SCAN+rVV10": -0.5, "CCSD(T) on a cluster": -1.4, "HSE06-D3(BJ)": -0.1, "rev-vdW-DF2": 0.1, "RPBE": null, "ωB97M-V": -1.5}, "spread_in_decades": 1.6}, {"celsius": 400, "log10_per_second": {"r²SCAN+rVV10": 1.4, "CCSD(T) on a cluster": 0.6, "HSE06-D3(BJ)": 1.8, "rev-vdW-DF2": 1.9, "RPBE": null, "ωB97M-V": 0.6}, "spread_in_decades": 1.3}]}, {"of": "Backwards from the path's end over the saddle. The molecule can desorb instead, so this doesn't rank gases by how readily they react.", "rates": [{"celsius": 100, "log10_per_second": {"r²SCAN+rVV10": -10.3, "CCSD(T) on a cluster": -12.4, "HSE06-D3(BJ)": -11.3, "rev-vdW-DF2": -9.5, "RPBE": null, "ωB97M-V": -12.3}, "spread_in_decades": 2.9}, {"celsius": 200, "log10_per_second": {"r²SCAN+rVV10": -5.7, "CCSD(T) on a cluster": -7.3, "HSE06-D3(BJ)": -6.5, "rev-vdW-DF2": -5.1, "RPBE": null, "ωB97M-V": -7.2}, "spread_in_decades": 2.2}, {"celsius": 300, "log10_per_second": {"r²SCAN+rVV10": -2.7, "CCSD(T) on a cluster": -4.0, "HSE06-D3(BJ)": -3.4, "rev-vdW-DF2": -2.2, "RPBE": null, "ωB97M-V": -4.0}, "spread_in_decades": 1.8}, {"celsius": 400, "log10_per_second": {"r²SCAN+rVV10": -0.6, "CCSD(T) on a cluster": -1.7, "HSE06-D3(BJ)": -1.2, "rev-vdW-DF2": -0.1, "RPBE": null, "ωB97M-V": -1.7}, "spread_in_decades": 1.6}]}]}, "notes": ["A separate search over sites and conformers found no product of this equation alone that lies more than 0.05 eV below this path's."], "states": {"about": "All of these are r²SCAN+rVV10's, unless a key names another method. An atom's number is its place in the cell, and a bonded neighbour is any atom within about 1.3 times the sum of the covalent radii, which at a saddle can be a mere contact. Energies count from the surface before the step, with any arriving gas far away. An imaginary wavenumber is from DFT's curvature along a direction that the optimiser's model gave, so its size is a lower limit. Stiff vibrations are the harmonic ones above 1300 cm⁻¹, of the atoms around the reacting bonds alone. A slab's gap and edges are those of the whole thin slab at its k-points, surface states and underside included, so they aren't the material's own. Where a molecule has no bound empty level, its LUMO is a state of its box. The dipole is the whole cell's, and is positive where its positive end is on top.", "in_order": [{"state": "the surface before the step", "is": "a minimum", "lengths_Å": {"N134–H137": 1.01}, "stiff_vibrations_per_cm": [1536, 3524, 3625], "bonded_neighbours_Å": {"N134": "H140 1.01, H137 1.01, Si86 1.73", "H137": "N134 1.01"}, "bader_charges_e": {"N134": -1.57, "H137": 0.36}, "gap_eV": {"r²SCAN+rVV10": 3.73, "HSE06-D3(BJ)": 4.21}, "band_edges_from_the_vacuum_eV": {"r²SCAN+rVV10": {"highest_filled": -4.25, "lowest_empty": -0.52}, "HSE06-D3(BJ)": {"highest_filled": -4.84, "lowest_empty": -0.63}}, "dipole_e_Å": 0.76}, {"state": "the arriving gas", "is": "a molecule of SiC₆H₁₉N₃", "lengths_Å": {"Si160–N163": 1.71}, "bonded_neighbours_Å": {"Si160": "H161 1.49, N163 1.71, N181 1.72, N172 1.72", "N163": "C164 1.45, C162 1.45, Si160 1.71"}, "bader_charges_e": {"Si160": 3.12, "N163": -1.54}, "homo_lumo_gap_eV": {"r²SCAN+rVV10": 4.7, "HSE06-D3(BJ)": 5.08}}, {"state": "the adsorbed complex", "is": "a minimum off the path, the lowest that was found with the gas whole, which may lie at another site", "energy_eV": -0.71, "lengths_Å": {"Si160–N163": 1.72, "N163–H136": 2.24, "N172–H146": 2.26}, "bonded_neighbours_Å": {"H136": "N133 1.01", "H146": "N142 1.01", "Si160": "H161 1.50, N181 1.72, N172 1.72, N163 1.72", "N163": "C164 1.45, C162 1.45, Si160 1.72", "N172": "C173 1.45, C171 1.45, Si160 1.72"}, "bader_charges_e": {"H136": 0.4, "H146": 0.4, "Si160": 3.11, "N163": -1.53, "N172": -1.53, "sum over the atoms from the gas": 0.01}, "gap_eV": {"r²SCAN+rVV10": 3.51, "HSE06-D3(BJ)": 3.96}, "dipole_e_Å": 0.82}, {"state": "the path's start", "is": "a minimum", "energy_eV": -0.58, "lengths_Å": {"H137–N163": 2.75, "Si160–N134": 3.75, "N134–H137": 1.01, "Si160–N163": 1.72}, "bonded_neighbours_Å": {"N134": "H140 1.01, H137 1.01, Si86 1.73", "H137": "N134 1.01", "Si160": "H161 1.49, N181 1.71, N172 1.72, N163 1.72", "N163": "C164 1.45, C162 1.45, Si160 1.72"}, "bader_charges_e": {"N134": -1.57, "H137": 0.37, "Si160": 3.12, "N163": -1.54, "sum over the atoms from the gas": 0.01}, "gap_eV": {"r²SCAN+rVV10": 3.54, "HSE06-D3(BJ)": 3.95}, "dipole_e_Å": 0.89}, {"state": "the saddle", "is": "a saddle", "energy_eV": 0.84, "lengths_Å": {"H137–N163": 1.24, "Si160–N134": 2.12, "N134–H137": 1.36, "Si160–N163": 1.9}, "angles_deg": {"N134–H137–N163": 138, "Si160–N163–H137": 78, "H137–N134–Si160": 68, "N163–Si160–N134": 74}, "imaginary_wavenumber_per_cm": 1140, "bonded_neighbours_Å": {"N134": "H140 1.02, Si86 1.73, Si160 2.12", "H137": "N163 1.24", "Si160": "H161 1.48, N181 1.73, N172 1.78, N163 1.90, N134 2.12", "N163": "H137 1.24, C164 1.46, C162 1.46, Si160 1.90"}, "bader_charges_e": {"N134": -1.83, "H137": 0.48, "Si160": 3.08, "N163": -1.39}, "gap_eV": {"r²SCAN+rVV10": 3.66, "HSE06-D3(BJ)": 4.15}, "dipole_e_Å": 0.64}, {"state": "the path's end", "is": "a minimum", "energy_eV": -0.86, "lengths_Å": {"H137–N163": 1.02, "Si160–N134": 1.71, "N134–H137": 3.82, "Si160–N163": 4.45}, "bonded_neighbours_Å": {"N134": "H140 1.02, Si160 1.71, Si86 1.73", "H137": "N163 1.02", "Si160": "H161 1.49, N134 1.71, N172 1.72, N181 1.73", "N163": "H137 1.02, C162 1.45, C164 1.45"}, "bader_charges_e": {"N134": -2.03, "H137": 0.37, "Si160": 3.12, "N163": -1.05}, "gap_eV": {"r²SCAN+rVV10": 3.75, "HSE06-D3(BJ)": 4.24}, "dipole_e_Å": 0.56}, {"state": "the surface after the step", "is": "a minimum", "lengths_Å": {"Si160–N134": 1.71}, "stiff_vibrations_per_cm": [2167, 3449], "bonded_neighbours_Å": {"N134": "H140 1.02, Si160 1.71, Si86 1.73", "Si160": "H161 1.49, N134 1.71, N181 1.72, N172 1.72"}, "bader_charges_e": {"N134": -2.03, "Si160": 3.13}, "gap_eV": {"r²SCAN+rVV10": 3.72, "HSE06-D3(BJ)": 4.18}, "band_edges_from_the_vacuum_eV": {"r²SCAN+rVV10": {"highest_filled": -4.31, "lowest_empty": -0.59}, "HSE06-D3(BJ)": {"highest_filled": -4.9, "lowest_empty": -0.72}}, "dipole_e_Å": 0.71}, {"state": "the leaving gas", "is": "a molecule of C₂H₇N", "lengths_Å": {"H137–N163": 1.01}, "bonded_neighbours_Å": {"H137": "N163 1.01", "N163": "H137 1.01, C162 1.45, C164 1.45"}, "bader_charges_e": {"H137": 0.34, "N163": -1.03}, "homo_lumo_gap_eV": {"r²SCAN+rVV10": 5.15, "HSE06-D3(BJ)": 5.61}}]}, "structures": {"about": "Positions in Å of the reacting groups and the atoms that hold them, with the vacuum along +z. The slab is periodic in its plane, so two bonded atoms may be printed a cell apart. The minima and saddles are r²SCAN+rVV10's.", "the path's start": "Si86 1.54 9.81 13.02; N134 2.09 8.96 14.42; H137 2.01 9.48 15.28; H140 1.78 8.01 14.53; Si160 2.58 11.01 17.53; H161 2.13 11.55 16.22; C162 0.02 9.95 17.35; N163 1.35 9.88 17.92; C164 1.41 9.06 19.11; H165 -0.34 8.95 17.08; H166 0.01 10.56 16.45; H167 -0.71 10.38 18.06; H168 0.76 9.45 19.91; H169 2.43 9.03 19.50; H170 1.10 8.03 18.90; C171 3.37 12.39 19.80; N172 2.83 12.43 18.46; C173 2.25 13.71 18.12; H174 3.82 11.42 20.00; H175 2.60 12.58 20.56; H176 4.15 13.15 19.93; H177 1.40 13.97 18.77; H178 1.89 13.70 17.09; H179 2.99 14.51 18.20; C180 5.35 10.80 17.60; N181 4.06 10.14 17.56; C182 4.18 8.73 17.23; H183 5.23 11.86 17.83; H184 5.88 10.72 16.64; H185 6.00 10.36 18.37; H186 3.20 8.27 17.19; H187 4.66 8.59 16.26; H188 4.78 8.21 17.99", "the saddle": "Si86 1.52 9.81 13.06; N134 1.90 9.00 14.54; H137 0.80 8.94 15.35; H140 2.03 8.01 14.35; Si160 2.27 9.83 16.46; H161 2.22 11.10 15.70; C162 -0.49 10.02 16.98; N163 0.53 9.07 16.55; C164 0.40 7.77 17.21; H165 -1.48 9.56 16.91; H166 -0.48 10.90 16.33; H167 -0.32 10.34 18.01; H168 0.52 7.86 18.30; H169 1.14 7.08 16.83; H170 -0.60 7.36 17.01; C171 2.26 10.01 19.29; N172 2.28 10.68 18.02; C173 2.08 12.10 18.16; H174 2.45 8.95 19.17; H175 1.29 10.13 19.82; H176 3.03 10.41 19.97; H177 1.11 12.35 18.62; H178 2.12 12.59 17.18; H179 2.86 12.55 18.79; C180 4.73 9.14 17.58; N181 3.59 8.75 16.78; C182 3.86 7.49 16.11; H183 4.57 10.13 18.01; H184 5.64 9.17 16.97; H185 4.90 8.44 18.41; H186 2.95 7.01 15.74; H187 4.55 7.59 15.26; H188 4.32 6.79 16.82", "the path's end": "Si86 1.53 9.82 13.03; N134 1.95 8.96 14.48; H137 0.26 7.02 17.30; H140 1.73 7.97 14.41; Si160 2.31 9.55 16.05; H161 3.58 10.33 16.05; C162 -1.76 6.70 17.47; N163 -0.39 6.56 17.93; C164 -0.02 5.17 18.11; H165 -1.97 6.19 16.51; H166 -2.00 7.76 17.36; H167 -2.43 6.29 18.22; H168 -0.59 4.75 18.95; H169 1.04 5.09 18.35; H170 -0.23 4.53 17.23; C171 -0.20 10.23 16.93; N172 1.17 10.66 16.71; C173 1.56 11.76 17.56; H174 -0.40 9.34 16.33; H175 -0.91 11.00 16.63; H176 -0.39 9.97 17.98; H177 0.94 12.65 17.37; H178 2.60 12.04 17.39; H179 1.45 11.52 18.63; C180 2.41 8.37 18.51; N181 2.41 8.16 17.08; C182 3.29 7.06 16.70; H183 1.72 9.16 18.78; H184 3.41 8.63 18.90; H185 2.08 7.46 19.03; H186 3.34 6.95 15.62; H187 4.32 7.20 17.06; H188 2.92 6.12 17.12"}, "run_times": ["search for the step's paths with the learned potential PET-MAD and D3(BJ) (188 atoms): 6,416 s on 16 vCPUs (AMD EPYC).", "first guesses at the step's saddles with the learned potential PET-MAD and D3(BJ) (188 atoms): 874 s on 16 vCPUs (AMD EPYC).", "searches for saddles and their ends with a learned potential, and not DFT, 3 runs (188 atoms): 57 to 283 s each on one shared H100.", "turning groups about their bonds, with no energies: 6 s on 4 vCPUs (AMD EPYC).", "relaxations with a learned potential, and not DFT, 2 runs (178 to 188 atoms): 32 to 65 s each on one shared H100.", "checks of the proposed structures with the learned potential PET-MAD and D3(BJ), 2 runs (188 atoms): 111 to 251 s each on 8 vCPUs (AMD EPYC, Intel Xeon).", "r²SCAN+rVV10 relaxation in our DFT code, with the learned potential PET-MAD choosing the steps, 11 runs (159 to 188 atoms): 34 to 105 s each on 16 vCPUs (AMD EPYC, AMD EPYC 9755).", "r²SCAN+rVV10 single point in our DFT code, with a search for lower electronic states, 14 runs (159 to 188 atoms): 48 to 151 s each on 16 vCPUs (AMD EPYC, Intel Xeon, Intel Xeon 6975P-C).", "r²SCAN+rVV10 relaxation of a molecule in our DFT code, with the learned potential PET-MAD choosing the steps, 3 runs (10 to 29 atoms): 17 to 38 s each on 8 vCPUs (AMD EPYC).", "r²SCAN+rVV10 single point of a molecule in our DFT code, with a search for lower electronic states, 3 runs (10 to 29 atoms): 20 to 42 s each on 8 vCPUs (AMD EPYC).", "r²SCAN+rVV10 search for saddles and their ends in our DFT code, with the learned potential PET-MAD choosing the steps (188 atoms): 1,437 s on 16 vCPUs (AMD EPYC).", "search for the lowest product with the learned potential PET-MAD and D3(BJ) (188 atoms): 751 s on 16 vCPUs (Intel Xeon).", "rev-vdW-DF2 single point of a molecule in our DFT code, with a search for lower electronic states, 2 runs (10 to 29 atoms): 17 to 35 s each on 8 vCPUs (AMD EPYC).", "RPBE single point of a molecule in our DFT code, with a search for lower electronic states, 2 runs (10 to 29 atoms): 8 to 21 s each on 8 vCPUs (AMD EPYC).", "HSE06-D3(BJ) single point of a molecule in our DFT code, with a search for lower electronic states (29 atoms): 10 s on one H200.", "ωB97M-V single point of a molecule in our DFT code, with a search for lower electronic states (29 atoms): 14 s on one H200.", "HSE06-D3(BJ) single point of a molecule in our DFT code, with a search for lower electronic states (10 atoms): 21 s on 8 vCPUs (AMD EPYC).", "ωB97M-V single point of a molecule in our DFT code, with a search for lower electronic states (10 atoms): 118 s on 8 vCPUs (Intel Xeon).", "rev-vdW-DF2 single point in our DFT code, with a search for lower electronic states (159 atoms): 31 s on 16 vCPUs (AMD EPYC).", "RPBE single point in our DFT code, with a search for lower electronic states (159 atoms): 21 s on 16 vCPUs (AMD EPYC).", "HSE06-D3(BJ) single point in our DFT code, with a search for lower electronic states (159 atoms): 18 s on one H200.", "ωB97M-V single point in our DFT code, with a search for lower electronic states (159 atoms): 23 s on one H200.", "rev-vdW-DF2 single points on 5 structures in our DFT code, with a search for lower electronic states (188 atoms): 500 s on 16 vCPUs (AMD EPYC 9755).", "RPBE single points on 5 structures in our DFT code, with a search for lower electronic states (188 atoms): 216 s on 16 vCPUs (Intel Xeon 6975P-C).", "HSE06-D3(BJ) single points on 5 structures in our DFT code, with a search for lower electronic states (188 atoms): 2,338 s on 16 vCPUs (AMD EPYC 9755).", "ωB97M-V single points on 5 structures in our DFT code, with a search for lower electronic states (188 atoms): 6,752 s on 16 vCPUs (AMD EPYC 9755).", "r²SCAN+rVV10 force constants by finite differences in our DFT code, 6 runs (159 to 188 atoms): 237 to 2,418 s each on 16 vCPUs (AMD EPYC, AMD EPYC 9755, Intel Xeon, Intel Xeon Platinum 8488C).", "r²SCAN+rVV10 force constants by finite differences in our DFT code, 2 runs (10 to 29 atoms): 163 to 644 s each on 8 vCPUs (AMD EPYC).", "search for paths from the adsorbed complex with the learned potential PET-MAD and D3(BJ) (188 atoms): 7,633 s on 8 vCPUs (AMD EPYC 9755).", "single points of a molecule or a capped cluster in HSE06-D3(BJ), ωB97M-V, r²SCAN+rVV10, in a triple-zeta basis, in our DFT code, 8 runs (7 to 36 atoms): 5 to 59 s each on 8 vCPUs (AMD EPYC, AMD EPYC 9755).", "CCSD(T) of a molecule or a capped cluster in a triple-zeta basis, with MP2 in a quadruple-zeta one, in our DFT code, 2 runs (7 to 10 atoms): 8 to 15 s each on 8 vCPUs (AMD EPYC).", "CCSD(T) of a molecule or a capped cluster in a triple-zeta basis, with MP2 in a quadruple-zeta one, in our DFT code, 5 runs (29 to 36 atoms): 166 to 547 s each on 32 vCPUs (AMD EPYC, AMD EPYC 9755).", "CCSD(T) of a molecule or a capped cluster in a triple-zeta basis, with MP2 in a quadruple-zeta one, in our DFT code (26 atoms): 225 s on 16 vCPUs (AMD EPYC)."]}